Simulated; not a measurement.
{"formula": "BiCrO3", "space_group": "R-3c", "property": "refractive index and optical absorption", "method": {"name": "r²SCAN+U by independent particles, moved to HSE06's gap, without excitons, local fields, phonons or spin–orbit coupling", "program": "dft", "known_error": "We have no test on magnets, and in our tests on 54 other crystals with direct gaps over 1.2 eV, it missed the refractive index measured below the gap by 3% on average."}, "notes": ["In a magnet one shift for all transitions is crude, and those within an ion's own shell, which colour many such crystals, are missing. If p, d or f levels of Bi form a band edge, spin–orbit coupling mixes them, which can brighten a weak or forbidden transition, though not one that parity forbids, and can shrink the spread between polarisations.", "Spin–orbit coupling, which is left out, narrows the band gap by an estimated 0.33 eV, and may move the onsets by as much. A solar cell's efficiency could be far from this one.", "The onsets share the error of HSE06's gap. In our tests on 44 magnetic insulators of 3d metals, HSE06 missed the measured gap, mostly an edge of absorption, by 0.7 eV on average, and was usually too wide.", "Coordinates of k are in the reciprocal axes of the conventional cell.", "The remaining notes are on the crystal's structure and ground state.", "In our tests on oxides, the gap in r²SCAN with a U missed measured ones by 0.5 eV on average, and was about as often too wide as too narrow.", "With spin–orbit coupling a gap in r²SCAN+U is usually too narrow, so it needn't be nearer the real one than the gap without.", "r²SCAN+U can choose the wrong magnetic order, or give one to a crystal that really has none."], "caution": "The crystal's structure or ground state is in some doubt; see the notes after the results.", "structure": {"cell": {"a": 5.532, "c": 13.107}, "sites": [["Bi", "6a", 0, 0, 0.25], ["Cr", "6b", 0, 0, 0], ["O", "18e", 0.422, 0, 0.25]], "relaxed_in": "r²SCAN+U (U = 1 eV on Cr)", "starting_structure": "a calculated one from the Open Quantum Materials Database"}, "values": {"refractive_index_at_long_wavelengths": 2.62, "electronic_permittivity": 6.87, "refractive_index_at_589_nm": 2.78, "birefringence_at_long_wavelengths": 0.018, "birefringence_at_589_nm": 0.008, "abbe_number": null, "onset_of_direct_absorption_at_1_per_μm_eV": 2.76, "onset_above_band_gap_eV": 0.1, "onset_of_direct_absorption_at_10_per_μm_eV": 3.36, "direct_absorption_at_589_nm_per_μm": 0, "efficiency_of_an_ideal_solar_cell_0.5_μm_thick_by_direct_absorption_percent": 7.4}, "ground_state": {"method": "r²SCAN+U", "program": "dft", "energy_above_hull_meV_per_atom": 48, "magnetic_order": "antiferromagnetic"}, "notes_on_the_results": {"notes": ["Every transition is moved up by 0.72 eV, which makes the least direct gap 2.65 eV, as in HSE06. That is also its band gap.", "The transition across r²SCAN+U's least direct gap, at the zone-boundary point k = (0, 0, 1.5), is weak: its Kane energy 2|p|²/m is 0.98 eV, as a mean over polarisations (0.00 across c and 2.9 along c). The first transition at that point whose mean Kane energy is 1 eV or more lies 0.68 eV higher.", "Some polarisation reaches 1 per μm at 2.67 eV, and at 3.17 eV all of them do, a spread of 0.50 eV. By axis, it is first reached at 3.17 eV across c and 2.67 eV along c.", "Up to 10 eV, the mean ε₂, smoothed by 0.1 eV, has a peak of 12 at 5.9 eV.", "The mean index rises by 0.1501 from 656 to 486 nm, for an Abbe number of 11.9, which doesn't count, since the crystal absorbs at or near those wavelengths.", "Sunlight (AM1.5G) offers 4.5 mA/cm² above the band gap of 2.65 eV, of which a film 500 nm thick on a mirror, with no reflection at its front, absorbs 3.4. With only the radiative loss of a perfect absorber with that gap, a film's efficiency would be 7.4%.", "The remaining notes are on the crystal's structure and ground state.", "Another structure of this formula, one from the Materials Project in space group Pnma, lies 28 meV per atom below the crystal.", "Another structure of this formula, a measured one (COD 4004038) in space group C2/c, lies 28 meV per atom below the crystal."]}, "run_times": {"this_property": ["HSE06 single point with band energies (10 atoms, 4×4×4 k-mesh, bands at 1 k-point, spin-polarised): 14 s on 16 vCPUs (Intel Xeon).", "r²SCAN+U single point with independent-particle optics (10 atoms, 7×7×7 k-mesh, 85 bands, k·p interpolation between the k-points, spin-polarised): 85 s on 4 vCPUs (Intel Xeon).", "r²SCAN+U single point with independent-particle optics (10 atoms, 7×7×7 k-mesh, 1 k-point for the optics, 25 empty bands, spin-polarised): 64 s on 4 vCPUs (Intel Xeon).", "Together these used 14 vCPU-minutes."]}}